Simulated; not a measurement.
{"property": "core-level binding energies and their shifts (XPS)", "surface": "bare Co(0001)", "species": "What this step leaves on the surface.", "step": "Dissociative adsorption, on bare Co(0001): SiH₃(NiPr₂) dissociates at its bond to NiPr₂", "equation": "SiH₃(NiPr₂) → SiH₃* + NiPr₂*", "notation": "A star marks what is bound to the surface. NiPr₂ is diisopropylamido.", "molecules": ["SiH₃(NiPr₂), (diisopropylamino)silane (DIPAS)"], "structure_from": "r²SCAN+rVV10 in our DFT code relaxed it, after a search with a learned potential. In that functional the step's energy is -2.21 eV, where a negative one is downhill. That doesn't show that the step occurs, and the product may have lower forms.", "series": ["Core levels after a step on several surfaces: SiH₃(NiPr₂) dissociates at its bond to NiPr₂, changing the surface", "Core levels after a step on bare Co(0001): SiH₃L dissociates at its bond to L, changing the ligand L"], "slab": "The slab was cut from the bulk crystal, with 4 atomic layers. The lowest 2 are held at the bulk's places. Here its cell has 64 Co, Si, 17 H, 6 C and N in all, on 0.84 nm², which makes 1.19 of the added species per nm².", "definition": "A binding energy is the energy that takes one electron out of that atom's core shell, with the other electrons relaxed and the nuclei held, as in the main line of an X-ray photoelectron spectrum (XPS). It counts from the Fermi level. For a shift from a gas, the clean face's work function is added. A shift is this line less the other, so that a positive one is a higher binding energy. Its initial-state part is the change in the depth of the shell's Kohn–Sham level without a hole, and its final-state part is the rest, which is negative where the hole is better screened. Satellites, multiplets and vibrations are left out.", "method": "Plane-wave PAW DFT in VASP 6.6.1, in r²SCAN, RPBE and PBEsol, all on that one structure, with a cutoff of 450 eV, real-space projectors, Gaussian smearing of 0.15 eV, a shifted 3×3 mesh, and the Coulomb kernel cut off across the vacuum. The PAW files are Co, Si_GW, H, C and N_GW. Each energy is the difference of two self-consistent total energies, with and without the hole (ΔSCF). The hole is spherical and has no spin, and the rest of the core is frozen. The runs are spin-polarised, with a free moment. The electron goes to the Fermi level. Our own classical correction, for a charge and its mirror image with the calculated dipole, takes out the repulsion of the hole's periodic images. Charges are Bader's, from critic2, and count the hole's own. They're only a rough guide to a shift, since a hole makes its atom's basin swell, and the border between two atoms of one element moves easily. So a species' gain of Bader electrons overstates what the hole draws from the slab, most of all where its atom is bonded to the surface. A bond here is a distance within about 0.4 Å of the sum of two covalent radii. For H that is 0.3 Å, so a line's fragment may be named without an H that bridges to the surface.", "scale": "The calculation gives only differences, so each functional is made to match one measured line of each element, which no shift depends on: Si 2p3/2 at 107.1 eV in SiH4 gas (our estimate from the 107.3 eV that Ozaki et al., 2016 give for Si 2p, which we take for the doublet's centre); N 1s at 405.52 eV in NH3 gas (as given by Jana and Herbert, 2023); C 1s at 290.84 eV in CH4 gas (as given by Wang and Chong, 2025); Co 2p3/2 at 778.06 eV from the Fermi level in CoTe₂ (as given by Shelke et al., 2025).", "known_errors": "Our lab check was on faces of metals, clean and with atoms or small molecules. r²SCAN missed 19 measured shifts of the substrate's own top atoms by 0.07 eV on average, or 20% of their mean size (RPBE by 0.06 eV and PBEsol by 0.06 eV), and by 0.1 at most, and had the right sign in 15 of the 15 of 0.2 eV or more. It missed 34 binding energies by 0.20 eV on average, or 0.05% (RPBE by 0.26 eV and PBEsol by 0.27 eV), and by 0.7 at most. In a change of those from one species or surface to another it missed by 0.29 eV, or 23% of the changes' mean size. That met our own marks. It had no case like this one, with such a species on this sort of substrate, so these values' errors may be larger. The scale of Co is set in a metallic crystal, and carries over to other materials less well. On such scales r²SCAN's binding energies of gases were off from measurements by -0.1 to +0.1 eV for Sn, -1.2 to -0.3 eV for Ti, -1.1 to -0.3 eV for Cr, +0.3 to +0.4 eV for Fe and +0.2 to +0.9 eV for Co (at most 0.3%), and no other element was tested. A distance between such a line and another element's has that error too, and shifts between like compounds should be surer. On the molecules by which we chose the PAW files, r²SCAN's shifts differed on average from those of all-electron PySCF, whose whole core relaxes, by 0.18 eV for Si (7%; 6 molecules; 0.11 eV in the final-state part alone), 0.04 eV for N (1%; 8 molecules; 0.02 eV in the final-state part alone), 0.05 eV for C (1%; 10 molecules; 0.03 eV in the final-state part alone) and 0.04 eV for Co (5%; 2 molecules; 0.17 eV in the final-state part alone). In tests on Al, Cu or Ru, a line moved by 0.02 eV on average and 0.07 at most with the holes twice as far apart, at the same coverage (6 holes, in PBEsol); by 0.01 eV on average and 0.02 at most with a finer k-mesh (6 holes, in PBEsol); by 0.04 eV on average and 0.14 at most with a cutoff of 600 eV and exact projectors (6 holes, in r²SCAN). At the top of a tall species the holes' distance moved one by 0.11 eV. No thicker slab of a metal was tested. No shift of a surface species from a free molecule was checked against measurements, and such a one also has the error of the face's vacuum level. The lines are for this coverage, and include the field of the species in the other cells. In three PBEsol tests outside metals, a quarter of the coverage moved a line by 0.14 to 0.37 eV, or 14 to 27% of the species' change to the vacuum level. A line also depends on its structure: bonds 0.02 Å shorter moved one molecule's Hf 4f by 0.22 eV.", "substrate": {"about": "Its own lines are of a hole in a supercell of 36 atoms of the bulk crystal, at the slab's calculated lattice. The scales' crystals have lattices of their own, so even a pure metal's line can differ a little from the one that sets its scale.", "binding_energy_eV": {"Co 2p3/2": {"r²SCAN": 778.42, "RPBE": 778.29, "PBEsol": 778.35}}, "clean_face's_work_function_eV": {"r²SCAN": 5.01, "RPBE": 4.78, "PBEsol": 5.1}, "work_function_with_the_species_in_r²SCAN_eV": 3.82}, "lines": [{"line": "Si 2p3/2", "atom": "Si1", "which_is": "Si in SiH3, bonded to 3 H, and to 3 Co of the surface", "atoms_like_it_with_itself": 1, "bond_lengths_ang": {"H": [1.49, 1.67, 1.67], "surface Co": [2.23, 2.27, 2.27]}, "height_over_the_clean_face's_outermost_heavy_atom_ang": 1.8, "binding_energy_eV": {"r²SCAN": 99.66, "RPBE": 99.72, "PBEsol": 99.75}, "shifts": [{"from": "free SiH3(NiPr2)'s Si bonded to 3 H and N", "eV": {"r²SCAN": -1.74, "RPBE": -1.85, "PBEsol": -1.53}, "initial-state_part_in_r²SCAN_eV": 1.58, "final-state_part_in_r²SCAN_eV": -3.32}], "in_r²SCAN": {"bader_charge_without_and_with_the_hole_e": [1.62, 0.47], "species'_gain_of_bader_electrons_with_the_hole": 1.22, "correction_for_the_hole's_images_already_included_eV": 0.0}}, {"line": "N 1s", "atom": "N2", "which_is": "N in C6H14N, bonded to 2 C, and to 2 Co of the surface", "atoms_like_it_with_itself": 1, "bond_lengths_ang": {"C": [1.49, 1.49], "surface Co": [2.03, 2.03]}, "height_over_the_clean_face's_outermost_heavy_atom_ang": 1.8, "binding_energy_eV": {"r²SCAN": 397.55, "RPBE": 397.69, "PBEsol": 397.86}, "shifts": [{"from": "free SiH3(NiPr2)'s N bonded to 2 C and Si", "eV": {"r²SCAN": -1.06, "RPBE": -1.12, "PBEsol": -0.85}, "initial-state_part_in_r²SCAN_eV": 1.93, "final-state_part_in_r²SCAN_eV": -2.99}], "in_r²SCAN": {"bader_charge_without_and_with_the_hole_e": [-1.11, -1.13], "species'_gain_of_bader_electrons_with_the_hole": 0.67, "correction_for_the_hole's_images_already_included_eV": -0.02}}, {"line": "C 1s", "atom": "C3", "which_is": "C in C6H14N, bonded to H, N and 2 C", "atoms_like_it_with_itself": 2, "bond_lengths_ang": {"H": [1.12], "N": [1.49], "C": [1.53, 1.53]}, "height_over_the_clean_face's_outermost_heavy_atom_ang": 2.6, "binding_energy_eV": {"r²SCAN": 285.19, "RPBE": 285.2, "PBEsol": 285.24}, "shifts": [{"from": "free SiH3(NiPr2)'s C bonded to H, N and 2 C", "eV": {"r²SCAN": -1.15, "RPBE": -1.3, "PBEsol": -1.09}, "initial-state_part_in_r²SCAN_eV": 1.38, "final-state_part_in_r²SCAN_eV": -2.53}], "in_r²SCAN": {"bader_charge_without_and_with_the_hole_e": [0.38, -0.7], "species'_gain_of_bader_electrons_with_the_hole": 0.6, "correction_for_the_hole's_images_already_included_eV": -0.04}}, {"line": "C 1s", "atom": "C4", "which_is": "C in C6H14N, bonded to 3 H and C", "atoms_like_it_with_itself": 4, "bond_lengths_ang": {"H": [1.09, 1.09, 1.09], "C": [1.53]}, "height_over_the_clean_face's_outermost_heavy_atom_ang": 3.3, "binding_energy_eV": {"r²SCAN": 284.45, "RPBE": 284.48, "PBEsol": 284.41}, "shifts": [{"from": "free SiH3(NiPr2)'s C bonded to 3 H and C", "eV": {"r²SCAN": -0.84, "RPBE": -1.0, "PBEsol": -0.82}, "initial-state_part_in_r²SCAN_eV": 1.15, "final-state_part_in_r²SCAN_eV": -1.99}], "in_r²SCAN": {"bader_charge_without_and_with_the_hole_e": [0.0, -1.08], "species'_gain_of_bader_electrons_with_the_hole": 0.58, "range_of_the_like_atoms'_initial-state_shifts_from_this_one_eV": [-0.04, 0.09], "correction_for_the_hole's_images_already_included_eV": -0.09}}, {"line": "Co 2p3/2", "atom": "Co5", "which_is": "surface Co bonded to H and 9 Co, and to Si of the species", "atoms_like_it_with_itself": 2, "bond_lengths_ang": {"H": [1.65], "Co": "2.43 to 2.58", "species Si": [2.27]}, "height_over_the_clean_face's_outermost_heavy_atom_ang": 0.1, "doubt": "The atom has a moment, so its measured line is split by the hole's spin, and this is only about the mean of those parts.", "binding_energy_eV": {"r²SCAN": 778.39, "RPBE": 778.27, "PBEsol": 778.31}, "shifts": [{"from": "the substrate's own line", "eV": {"r²SCAN": -0.02, "RPBE": -0.02, "PBEsol": -0.04}, "initial-state_part_in_r²SCAN_eV": -0.17, "final-state_part_in_r²SCAN_eV": 0.15}], "in_r²SCAN": {"bader_charge_without_and_with_the_hole_e": [-0.04, -0.11], "moment_without_and_with_the_hole_muB": [1.53, 0.37], "correction_for_the_hole's_images_already_included_eV": 0.0}}, {"line": "Co 2p3/2", "atom": "Co6", "which_is": "surface Co bonded to 9 Co, and to Si of the species", "atoms_like_it_with_itself": 1, "bond_lengths_ang": {"Co": "2.37 to 2.57", "species Si": [2.23]}, "height_over_the_clean_face's_outermost_heavy_atom_ang": 0.0, "doubt": "The atom has a moment, so its measured line is split by the hole's spin, and this is only about the mean of those parts.", "binding_energy_eV": {"r²SCAN": 778.39, "RPBE": 778.25, "PBEsol": 778.28}, "shifts": [{"from": "the substrate's own line", "eV": {"r²SCAN": -0.02, "RPBE": -0.04, "PBEsol": -0.07}, "initial-state_part_in_r²SCAN_eV": -0.12, "final-state_part_in_r²SCAN_eV": 0.1}], "in_r²SCAN": {"bader_charge_without_and_with_the_hole_e": [-0.21, -0.26], "moment_without_and_with_the_hole_muB": [1.58, 0.36], "correction_for_the_hole's_images_already_included_eV": 0.0}}, {"line": "Co 2p3/2", "atom": "Co7", "which_is": "surface Co bonded to 9 Co, and to N of the species", "atoms_like_it_with_itself": 2, "bond_lengths_ang": {"Co": "2.41 to 2.55", "species N": [2.03]}, "height_over_the_clean_face's_outermost_heavy_atom_ang": 0.2, "doubt": "The atom has a moment, so its measured line is split by the hole's spin, and this is only about the mean of those parts.", "binding_energy_eV": {"r²SCAN": 778.39, "RPBE": 778.2, "PBEsol": 778.26}, "shifts": [{"from": "the substrate's own line", "eV": {"r²SCAN": -0.03, "RPBE": -0.09, "PBEsol": -0.09}, "initial-state_part_in_r²SCAN_eV": -0.05, "final-state_part_in_r²SCAN_eV": 0.02}], "in_r²SCAN": {"bader_charge_without_and_with_the_hole_e": [0.2, 0.07], "moment_without_and_with_the_hole_muB": [1.88, 0.55], "correction_for_the_hole's_images_already_included_eV": 0.0}}], "agreement_of_the_functionals": {"shifts_whose_sign_they_agree_on": 4, "shifts_whose_sign_they_disagree_on": 0, "other_shifts_within_0.1_eV_of_zero_in_one_or_more": 3, "their_mean_span": "0.16 eV, or 23% of the shifts' mean size"}, "clean_face's_top_atoms'_binding_energies_in_r²SCAN_eV": ["Co bonded to 9 Co, 0.0 Å deep: 778.28", "Co bonded to 12 Co, 1.9 Å deep: 778.47"], "structure": {"about": "In Å, with z along the outward normal. The atoms with lines are numbered, and the rest of the species and the slab's nearest atoms follow.", "cell_ang": [[9.853, 0.0, 0.0], [-4.927, 8.533, 0.0], [0.0, 0.0, 21.0]], "atoms": ["Si1 0.00 0.00 0.00", "N2 1.89 -4.48 0.05", "C3 2.97 -3.81 0.83", "C4 4.00 -4.72 1.49", "Co5 1.33 0.86 -1.64", "Co6 0.05 -1.35 -1.78", "Co7 1.29 -3.43 -1.59", "H -0.04 -0.26 1.47", "H -1.30 1.04 -0.07", "H 1.29 1.07 0.00", "C 2.50 -2.73 1.80", "C 0.80 -5.12 0.82", "C 1.23 -6.18 1.83", "C -0.23 -4.17 1.45", "H 3.63 -5.18 2.41", "H 4.32 -5.51 0.81", "H 4.88 -4.13 1.75", "H 3.56 -3.23 0.08", "H 2.10 -3.15 2.72", "H 1.75 -2.09 1.34", "H 3.36 -2.10 2.07", "H 0.22 -5.71 0.07", "H 1.98 -6.85 1.40", "H 0.36 -6.78 2.11", "H 1.64 -5.73 2.74", "H -0.46 -3.34 0.77", "H -1.16 -4.73 1.63", "H 0.10 -3.76 2.40", "Co -1.25 0.86 -1.69", "Co -0.01 -5.60 -1.79", "Co 3.78 -3.40 -1.80", "Co 2.52 -5.51 -1.59", "Co 0.06 -2.74 -3.70", "Co -1.19 -0.57 -3.69", "Co 1.28 -0.57 -3.69", "Co -1.18 -3.43 -1.79", "Co 3.75 0.81 -1.79", "Co 2.50 2.98 -1.79", "Co 2.50 1.54 -3.68", "Co 2.50 -1.29 -1.79", "Co -2.41 -1.31 -1.75", "Co 1.29 -4.85 -3.63", "Co 0.05 1.53 -3.65", "Co 0.06 2.99 -1.80", "Co 2.49 -2.72 -3.68", "Co -3.66 0.83 -1.80", "Co 4.98 -1.29 -1.79", "Co -3.63 -3.43 -1.79", "Co -2.41 -2.71 -3.70", "Co 3.75 -0.59 -3.71", "Co -1.20 3.67 -3.68", "Co 1.28 3.68 -3.71"]}, "run_times": ["the ground state of a slab in VASP, in PBEsol and then RPBE and then r²SCAN (89 atoms): 9,098 s on 16 vCPUs (AMD EPYC).", "a core hole of a slab in VASP, in PBEsol and then RPBE and then r²SCAN, 7 runs (89 atoms): 3,811 to 8,063 s each on 16 vCPUs (AMD EPYC, Intel Xeon)."]}